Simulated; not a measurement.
{"material": "amorphous Zn₅₀In₄₀Sn₁₀ oxide", "nominal_atomic_percent": {"In": 17.39, "O": 56.52, "Sn": 4.35, "Zn": 21.74}, "how_its_cells_were_made": "The learned potential PET-MAD-S 1.6 cooled 6 melts of about 100 atoms (starting temperature 2800 to 3200 K) at 61 to 200 K/ps, with its pressure corrected to DFT's, to 45% of their starting temperature, and then to 300 K in a few ps. VASP, in r²SCAN+rVV10 without spin, then relaxed each glass's atoms and volume at 0 K. Springs kept the hot anions from pairing. So fast a quench leaves more disorder than a real glass has, and the composition may really crystallise or unmix.", "cell": "Number 6 of 6. One cell's values scatter about the glass's.", "atoms_in_the_cell": {"In": 18, "O": 57, "Sn": 4, "Zn": 22}, "structure": {"method": "A learned potential's quench, last relaxed in r²SCAN+rVV10 by our DFT code.", "cubic_cell_side_angstrom": 10.962, "positions_angstrom": {"In": [[1.09, 2.46, 7.37], [0.46, 10.94, 9.86], [10.09, 9.87, 2.26], [8.46, 7.3, 7.19], [2.72, 10.33, 7.61], [9.01, 3.76, 6.24], [2.53, 0.28, 2.19], [1.63, 8.5, 4.48], [5.94, 10.71, 7.97], [0.81, 5.54, 6.55], [5.9, 7.67, 9.14], [8.06, 2.0, 2.24], [8.85, 1.59, 8.59], [5.28, 1.74, 3.06], [2.79, 8.28, 0.15], [3.29, 1.79, 10.25], [1.35, 5.99, 2.03], [6.54, 5.03, 4.11]], "O": [[4.26, 7.19, 10.23], [7.27, 8.36, 10.64], [4.56, 2.77, 4.86], [7.36, 5.75, 1.78], [7.96, 6.47, 4.53], [9.9, 7.91, 8.75], [2.59, 7.63, 2.44], [0.71, 6.73, 4.81], [9.94, 10.59, 8.32], [9.68, 5.64, 7.08], [8.31, 3.59, 8.35], [10.4, 1.89, 10.09], [0.56, 4.26, 8.37], [1.07, 1.91, 2.98], [1.62, 0.95, 5.91], [1.9, 3.83, 5.88], [1.4, 6.65, 10.9], [6.32, 3.55, 2.67], [1.16, 9.25, 6.55], [3.14, 3.74, 9.58], [1.22, 3.95, 0.82], [9.69, 0.81, 1.69], [1.52, 0.92, 0.46], [8.46, 8.76, 2.57], [7.23, 1.13, 7.01], [6.57, 6.51, 7.55], [2.15, 6.71, 7.64], [5.91, 8.18, 2.9], [7.23, 1.66, 4.17], [6.4, 0.42, 1.78], [3.7, 9.91, 1.03], [10.37, 6.61, 2.23], [6.63, 9.85, 5.22], [3.96, 0.2, 3.74], [6.05, 5.09, 9.85], [1.8, 9.33, 9.42], [9.59, 3.43, 1.98], [4.94, 0.76, 9.56], [3.83, 1.95, 1.44], [10.21, 4.36, 4.68], [1.99, 1.06, 8.67], [3.62, 8.38, 5.09], [7.34, 9.05, 8.08], [4.34, 0.28, 6.6], [9.13, 8.5, 5.67], [9.74, 10.82, 4.67], [4.39, 4.93, 1.11], [7.69, 0.22, 9.73], [1.01, 10.02, 3.18], [7.21, 2.69, 0.33], [10.22, 9.35, 0.11], [10.06, 2.07, 6.83], [9.51, 5.72, 10.56], [4.49, 8.96, 7.95], [6.97, 4.09, 5.97], [2.29, 4.58, 3.26], [4.73, 5.84, 4.6]], "Sn": [[7.58, 8.42, 4.29], [8.68, 9.43, 9.59], [0.02, 2.3, 1.08], [6.28, 4.4, 0.76]], "Zn": [[9.25, 5.2, 1.4], [0.84, 8.06, 8.21], [9.71, 4.77, 8.99], [3.05, 3.69, 1.72], [4.73, 9.95, 5.1], [9.9, 6.23, 4.11], [10.26, 9.97, 6.42], [6.32, 0.99, 10.88], [4.22, 7.24, 3.4], [1.47, 4.75, 9.99], [4.08, 5.3, 10.12], [6.2, 2.32, 5.86], [0.84, 3.54, 4.07], [8.02, 0.35, 5.34], [5.37, 9.78, 1.94], [3.31, 1.44, 5.34], [6.76, 4.68, 8.1], [0.37, 0.8, 4.43], [10.49, 7.33, 10.73], [7.32, 7.62, 1.4], [3.64, 7.58, 6.86], [3.47, 4.45, 4.86]]}}, "density": {"method": "The volume that VASP's r²SCAN+rVV10 gave after the learned potential's quench.", "known_error": "It was 4% from the measured density (root mean square) in 45 oxide glasses and dense films.", "g_per_cm3": 6.17}, "thermal_conductivity": {"method": "Calculated by the harmonic theory of Allen and Feldman, in r²SCAN+rVV10 without spin, by our plane-wave PAW DFT code. That relaxed the cell's atoms again at its volume, to 0.003 eV/Å, and found its force constants by perturbation theory, at 500 eV and Γ. They were interpolated to 4×4×4 wavevectors, with the long-ranged forces of the Born charges. A mode's diffusivity sums its couplings to the others by the heat flux, and we gave that sum's delta function a Gaussian's standard deviation of 0.96 meV, which is four spacings of the lower half of the modes. The modes have Bose–Einstein statistics, and the structure is frozen at every temperature. Anharmonicity, the long free paths of sound waves, any electrons' heat and a film's interfaces are left out.", "known_error": "It usually reads low, and it failed its check on films. For about 55 bulk oxide glasses at room temperature, it gave a median 0.8 of the measured value, and 0.65 to 1.1 for eight in ten. About a quarter of those were measured as diffusivities, which we multiplied by our own heat capacities. For 19 oxide and nitride films the median was 0.8 too, but that range was 0.5 to 1.6, and it predicted the changes between one laboratory's films no better than assuming none. In–Zn and In–Ga–Zn oxides read 0.45 to 0.75, and no oxide of Hf or Zr could be checked. Other temperatures are nearly unchecked, and the cold values can be much lower still, as Si₃N₄'s was at 100 K.", "at_300_k_w_per_m_k": 0.719, "along_x_y_and_z_at_300_k_w_per_m_k": [0.763, 0.713, 0.681], "by_temperature_w_per_m_k": {"100 K": 0.435, "150 K": 0.551, "200 K": 0.629, "250 K": 0.682, "300 K": 0.719, "400 K": 0.763, "500 K": 0.786, "600 K": 0.8}}, "dielectric_response": {"method": "Perturbation theory in r²SCAN+rVV10 by our DFT code, on a shifted 2×2×2 mesh, with the ions' part from the harmonic modes at Γ. One soft mode can dominate that part in a cell.", "known_error": "These weren't themselves checked against measurements. In 356 oxide cells both constants were a median 2% above those of a method in VASP, whose static constant erred by about 25% against measured oxides. That one was 1.6 to 1.8 times too high for five of nine films with much La or Zr, and only 0.4 to 0.6 of the four highest measured constants, those of Nb₂O₅, SrTa₂O₆, LaLuO₃ and a bismuth borate.", "electronic_dielectric_constant": 4.43, "static_dielectric_constant": 15.2, "mean_born_charges_e": {"In": 3.22, "O": -2.09, "Sn": 3.81, "Zn": 2.08}}, "notes_on_the_results": {"remarks": ["2 of the 6 melts showed Bragg peaks at first, and ended amorphous only when cooled again, faster."]}, "run_times": ["r²SCAN+rVV10 relaxation, perturbation theory with a field and Allen–Feldman sums in our DFT code (101 atoms): 656 s on 16 vCPUs (AMD EPYC)."]}